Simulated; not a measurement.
{"material": "amorphous Si₆₈H₂₀N₁₂ at 2.341 g/cm³", "nominal_atomic_percent": {"H": 20.0, "N": 12.0, "Si": 68.0}, "how_its_cells_were_made": "Learned potentials (NEPs) cooled 6 melts of about 116 atoms (starting temperature 2700 to 3100 K) at 5.9 to 27 K/ps, at the stated density. Of several coolings of each, the amorphous one of lowest energy was annealed by the learned potential PET-MAD. The amorphous ones were 6 from NEP89. VASP, in r²SCAN+rVV10 without spin, then relaxed each glass's atoms at 0 K. Springs hindered gas molecules from forming while it was hot. The density is an input. So fast a quench leaves far more dangling bonds than a real film has, and the composition may really crystallise or unmix.", "cell": "Number 5 of 6. One cell's values scatter about the glass's.", "atoms_in_the_cell": {"H": 22, "N": 14, "Si": 77}, "structure": {"method": "A learned potential's quench, last relaxed in r²SCAN+rVV10 by our DFT code.", "cubic_cell_side_angstrom": 11.909, "positions_angstrom": {"H": [[7.69, 3.7, 3.56], [9.47, 0.77, 11.17], [9.79, 11.41, 5.64], [3.55, 3.88, 0.88], [9.07, 9.96, 0.8], [7.54, 4.39, 7.63], [8.76, 1.08, 5.07], [8.13, 5.64, 2.49], [9.26, 7.66, 2.66], [8.64, 9.46, 3.91], [11.68, 5.78, 9.46], [7.47, 3.48, 5.89], [5.52, 4.27, 2.12], [5.97, 9.8, 7.6], [10.63, 6.03, 3.72], [5.06, 7.89, 1.29], [6.2, 5.97, 7.83], [7.83, 1.54, 0.75], [4.86, 7.9, 8.13], [7.22, 10.28, 5.55], [7.56, 3.93, 1.53], [9.57, 4.26, 5.84]], "N": [[3.39, 2.03, 2.76], [11.77, 1.98, 11.41], [8.35, 8.75, 7.46], [8.37, 10.36, 1.42], [5.41, 2.77, 4.5], [4.63, 9.71, 3.09], [4.04, 6.17, 6.32], [8.62, 6.97, 5.17], [6.76, 7.69, 3.17], [3.27, 4.51, 4.25], [6.1, 5.45, 4.72], [6.19, 7.87, 5.95], [4.1, 7.01, 3.59], [5.32, 1.91, 0.78]], "Si": [[8.98, 10.62, 3.03], [4.81, 10.7, 1.63], [0.2, 8.56, 8.49], [5.53, 4.73, 10.84], [7.07, 9.19, 10.64], [1.91, 8.2, 1.36], [2.58, 1.44, 5.82], [6.96, 6.96, 4.72], [0.2, 3.59, 7.34], [11.51, 0.26, 7.99], [11.64, 8.93, 1.1], [5.58, 0.4, 7.57], [7.19, 1.78, 9.72], [1.53, 4.4, 10.85], [2.26, 8.69, 7.43], [9.64, 1.62, 7.64], [3.34, 10.42, 4.05], [5.34, 6.94, 7.13], [0.69, 0.65, 4.65], [4.7, 1.04, 2.15], [11.34, 10.31, 2.92], [1.48, 11.52, 2.73], [5.99, 2.65, 7.88], [6.72, 3.85, 4.67], [4.39, 5.74, 4.7], [3.69, 2.86, 4.29], [2.06, 10.99, 10.69], [10.79, 4.89, 1.0], [5.01, 3.63, 0.88], [4.04, 6.48, 10.62], [5.12, 8.09, 2.77], [4.62, 11.76, 9.69], [10.21, 3.69, 8.73], [4.72, 8.66, 10.45], [9.99, 7.33, 4.14], [8.15, 0.72, 3.77], [2.01, 6.5, 11.7], [5.87, 1.09, 4.11], [7.89, 7.03, 2.05], [4.39, 3.42, 9.26], [11.18, 2.33, 3.84], [0.45, 3.81, 2.51], [11.27, 3.62, 10.96], [6.91, 10.72, 0.51], [11.74, 10.67, 11.43], [0.71, 5.5, 6.14], [10.34, 2.98, 5.88], [1.64, 2.16, 11.56], [10.86, 10.33, 9.31], [7.87, 0.14, 8.17], [11.52, 9.05, 4.91], [1.64, 5.17, 3.98], [11.23, 11.14, 5.92], [6.62, 1.09, 11.85], [2.55, 6.38, 7.18], [2.37, 7.35, 3.5], [1.86, 1.88, 1.94], [1.52, 1.7, 7.9], [4.4, 11.86, 5.57], [8.57, 9.86, 8.83], [10.68, 0.77, 0.15], [8.21, 7.33, 11.66], [8.92, 3.5, 1.11], [9.68, 1.62, 2.21], [7.7, 5.42, 10.41], [2.86, 5.14, 9.08], [2.98, 1.49, 9.75], [6.93, 9.28, 6.6], [10.56, 7.12, 0.08], [8.55, 5.34, 8.24], [3.33, 9.88, 9.08], [8.68, 3.33, 10.72], [9.04, 7.22, 6.89], [3.36, 9.7, 0.18], [11.3, 7.36, 6.69], [0.2, 7.0, 10.21], [1.92, 8.94, 5.13]]}}, "density": {"method": "It's an input.", "g_per_cm3": 2.34}, "pressure": {"method": "The static pressure at that density, in r²SCAN+rVV10 by our DFT code.", "known_error": "It was within 1.5 GPa of VASP's in 19 films. It depends on the quench, and isn't a prediction of a deposited film's stress.", "gpa": 2.9}, "thermal_conductivity": {"method": "Calculated by the harmonic theory of Allen and Feldman, in r²SCAN+rVV10 without spin, by our plane-wave PAW DFT code. That relaxed the cell's atoms again at its volume, to 0.003 eV/Å, and found its force constants by perturbation theory, at 500 eV and the k-point (¼, ¼, ¼). They were interpolated to 4×4×4 wavevectors. The long-ranged forces of the Born charges are left out in this cell, where the filled and empty levels at that k-point, which may be a defect's, lie within 0.5 eV, and the levels there are smeared by 0.05 eV. A mode's diffusivity sums its couplings to the others by the heat flux, and we gave that sum's delta function a Gaussian's standard deviation of 1.2 meV, which is four spacings of the lower half of the modes. The modes have Bose–Einstein statistics, and the structure is frozen at every temperature. Anharmonicity, the long free paths of sound waves, any electrons' heat and a film's interfaces are left out.", "known_error": "It failed its check, and can read far too low. For 17 films of silicon nitride, silicon and carbon at room temperature, it gave a median 0.7 of the measured value, and 0.4 to 1.0 for eight in ten. It told them apart no better than one constant does. Hydrogenated silicon came out at a third of the measured value, and a bulk diamond-like carbon at under a tenth. Three carbon films read 0.8 to 1.5 at room temperature, and 0.4 to 0.9 at 100 K.", "cautions": ["Some of these results are doubtful; see the notes after them."], "at_300_k_w_per_m_k": 0.67, "along_x_y_and_z_at_300_k_w_per_m_k": [0.678, 0.688, 0.645], "by_temperature_w_per_m_k": {"100 K": 0.392, "150 K": 0.519, "200 K": 0.594, "250 K": 0.64, "300 K": 0.67, "400 K": 0.704, "500 K": 0.722, "600 K": 0.732}, "notes_on_the_results": {"cautions": ["In this cell, halving or doubling the Gaussian changes the value at 100 K by 11%."]}}, "run_times": ["r²SCAN+rVV10 relaxation, perturbation theory and Allen–Feldman sums in our DFT code (113 atoms): 856 s on 16 vCPUs (AMD EPYC)."]}